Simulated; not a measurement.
{"formula": "Ag2FeInO4", "space_group": "P-3m1", "property": "band gap and magnetic moments under pressure", "method": {"name": "r²SCAN+U (U = 2.5 eV on Fe), from cells of slightly less and more volume with the shape and atoms relaxed, at 0 K", "program": "dft", "known_error": "In our tests of r²SCAN on nine mostly stiff crystals without moments, the gap's dE/d ln V was on average 1.0 eV from the measured one and its dE/dP 7 meV per GPa, though a soft crystal's error per GPa can be many times that, and those tests say nothing of a magnet's slopes."}, "notes": ["The remaining notes are on the crystal's structure and ground state.", "In our tests on oxides, the gap in r²SCAN with a U missed measured ones by 0.5 eV on average, and was about as often too wide as too narrow.", "r²SCAN+U can choose the wrong magnetic order, or give one to a crystal that really has none."], "caution": "The crystal's structure or ground state is in some doubt; see the notes after the results.", "values": {"gap_slope_with_pressure_meV_per_GPa": 8.7, "gap_slope_with_log_volume_eV": -1.14, "least_direct_gap_slope_with_log_volume_eV": -1.22, "log_moment_slope_with_log_volume": 0.07, "hydrostatic_bulk_modulus_GPa": 131}, "structure": {"cell": {"a": 3.168, "c": 12.535}, "sites": [["Ag", "2d", "1/3", "2/3", 0.2431], ["Fe", "1a", 0, 0, 0], ["In", "1b", 0, 0, 0.5], ["O", "2d", "1/3", "2/3", 0.0772], ["O", "2d", "1/3", "2/3", 0.4097]], "relaxed_in": "r²SCAN+U (U = 2.5 eV on Fe)", "starting_structure": "a calculated one from the Open Quantum Materials Database"}, "ground_state": {"method": "r²SCAN+U", "program": "dft", "energy_above_hull_meV_per_atom": 28, "band_gap_eV": 1.06, "magnetic_order": "antiferromagnetic"}, "notes_on_the_results": {"notes": ["With 2% less and more volume (steps of 0.02 in ln V), and the shape and atoms relaxed, in the same magnetic order, the pressure changes by +2.73 and −2.51 GPa, which is a bulk modulus of 131 GPa. Each 1% of volume changes a by 0.42% and c by 0.15%.", "The r²SCAN+U gap changes by +22 meV when squeezed and by −24 meV when stretched, so dE/d ln V is −1.14 eV and dE/dP is 8.7 meV per GPa.", "The least direct gap changes by +24 meV when squeezed and by −25 meV when stretched, so its dE/d ln V is −1.22 eV and its dE/dP is 9.4 meV per GPa.", "The integral of the spin density's size, which is 0.57 μB per atom, changes by −0.15% when squeezed and by +0.15% when stretched, so d ln m/d ln V is 0.07.", "The remaining notes are on the crystal's structure and ground state.", "In its magnetic order, a distortion shifts atoms by up to 0.01 Å, which is averaged out in the structure that is given."]}, "run_times": {"this_property": ["r²SCAN+U relaxation in a fixed cell, 7 runs (32 atoms, 100 k-points, spin-polarised): from 53 s (1 step) to 1.9 min (4 steps) on 16 vCPUs (AMD EPYC), summing to 10 min.", "r²SCAN+U single point with band energies, 3 runs (32 atoms, 100 k-points, bands at 31 k-points, spin-polarised): 50 to 61 s each on 16 vCPUs (AMD EPYC), summing to 2.8 min.", "Together these used 3.4 vCPU-hours."]}}